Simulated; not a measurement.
{"formula": "C13H16ClNOS", "space_group": "P-1", "property": "refractive index and optical absorption", "method": {"name": "r²SCAN+rVV10 by independent particles, moved to HSE06's gap, without excitons, local fields, phonons or spin–orbit coupling", "program": "dft", "known_error": "In our tests on three crystals of molecules or rare-gas atoms the refractive index was 6 to 9% too high, partly because their relaxed cells are denser than the measured ones."}, "notes": ["Local fields, which are strong in a molecule or a molecular ion, would lower the index most along its bonds, and can halve the birefringence, though they hardly changed a carbonate's.", "The onsets rest on HSE06's gap, which is too narrow in such crystals, and leave out excitons, which lower a real edge and so take back much of that error, or reverse it. In our two tests, that gap lay 0.3 and 0.4 eV above the measured edge of absorption.", "Coordinates of k are in the reciprocal axes of the conventional cell.", "The remaining notes are on the crystal's structure and ground state.", "In a crystal of molecules, the gap in r²SCAN+rVV10 was typically 35 to 45% narrower than by G₀W₀ in our tests."], "values": {"refractive_index_at_long_wavelengths": 1.75, "electronic_permittivity": 3.07, "refractive_index_at_589_nm": 1.79, "refractive_index_at_589_nm_by_polarisation": {"at 19° from a": 1.73, "at 27° from c": 1.74, "at 40° from b": 1.88}, "birefringence_at_long_wavelengths": 0.14, "birefringence_at_589_nm": 0.151, "abbe_number": 28, "onset_of_direct_absorption_at_1_per_μm_eV": 4.45, "onset_above_band_gap_eV": 0.0, "onset_of_direct_absorption_at_10_per_μm_eV": 4.48, "direct_absorption_at_589_nm_per_μm": 0, "efficiency_of_an_ideal_solar_cell_0.5_μm_thick_by_direct_absorption_percent": 0.0}, "structure": {"cell": {"a": 6.824, "b": 9.069, "c": 10.918, "alpha": 74.43, "beta": 75.54, "gamma": 88.06}, "sites": [["C", "2i", 0.0058, 0.1287, 0.1327], ["C", "2i", 0.0358, 0.7311, 0.945], ["C", "2i", 0.0858, 0.3285, 0.9289], ["C", "2i", 0.1693, 0.0473, 0.0835], ["C", "2i", 0.2289, 0.1021, 0.4019], ["C", "2i", 0.251, 0.2482, 0.8798], ["C", "2i", 0.2897, 0.5445, 0.6059], ["C", "2i", 0.2913, 0.1074, 0.9579], ["C", "2i", 0.3816, 0.3042, 0.742], ["C", "2i", 0.3767, 0.4972, 0.1714], ["C", "2i", 0.4374, 0.1435, 0.3061], ["C", "2i", 0.469, 0.7181, 0.6798], ["C", "2i", 0.496, 0.5674, 0.7363], ["H", "2i", 0.0503, 0.437, 0.8686], ["H", "2i", 0.0886, 0.9182, 0.7689], ["H", "2i", 0.1254, 0.1952, 0.381], ["H", "2i", 0.143, 0.1374, 0.5749], ["H", "2i", 0.1647, 0.668, 0.908], ["H", "2i", 0.1681, -0.0009, 0.3882], ["H", "2i", 0.1933, 0.4849, 0.5679], ["H", "2i", 0.1979, 0.9363, 0.1437], ["H", "2i", 0.3198, 0.2608, 0.6748], ["H", "2i", 0.253, 0.5601, 0.2175], ["H", "2i", 0.312, 0.4054, 0.1449], ["H", "2i", 0.418, 0.0438, 0.9186], ["H", "2i", 0.4212, 0.1627, 0.2058], ["H", "2i", 0.4647, 0.9534, 0.6745], ["H", "2i", 0.4642, 0.5771, 0.0819], ["H", "2i", 0.5372, 0.2667, 0.735], ["O", "2i", 0.2463, 0.0756, 0.5329], ["N", "2i", 0.3905, 0.4718, 0.6927], ["S", "2i", 0.3174, 0.7354, 0.5719], ["Cl", "2i", 0.0689, 0.7139, 0.368]], "relaxed_in": "r²SCAN+rVV10", "starting_structure": "a measured one from the Crystallography Open Database"}, "ground_state": {"method": "r²SCAN+rVV10", "program": "dft", "energy_above_hull_meV_per_atom": 170, "magnetic_order": "none"}, "notes_on_the_results": {"notes": ["Every transition is moved up by 0.96 eV, which makes the least direct gap 4.45 eV, as in HSE06. That is also its band gap.", "The transition across r²SCAN+rVV10's least direct gap, at the zone-boundary point k = (0.5, 0, 0.5), is weak: its Kane energy 2|p|²/m is 0.52 eV, as a mean over polarisations. The first transition at that point whose mean Kane energy is 1 eV or more lies 1.39 eV higher. But absorption is strong just above that gap, so the transition across the least direct gap doesn't describe the edge.", "Some polarisation reaches 1 per μm at 4.45 eV, and at 4.62 eV all of them do, a spread of 0.17 eV. The first polarisation lies at 36° from b and the last at 50° from c, 87° apart.", "Up to 11 eV, the mean ε₂, smoothed by 0.1 eV, has peaks of 1.1 at 4.6 eV and 6.6 at 6.3 eV.", "The remaining notes are on the crystal's structure and ground state.", "Its volume ends 6% smaller than in the measured structure from which it began. The calculation leaves out thermal and zero-point expansion."]}, "run_times": {"this_property": ["HSE06 single point with band energies (66 atoms, 12 k-points, bands at 6 k-points): 49 s on 32 vCPUs (Intel Xeon).", "r²SCAN+rVV10 single point with independent-particle optics (66 atoms, 36 k-points, 247 bands, k·p interpolation between the k-points): 2.4 min on 16 vCPUs (Intel Xeon).", "r²SCAN+rVV10 single point with independent-particle optics (66 atoms, 36 k-points, 1 k-point for the optics, 91 empty bands): 63 s on 16 vCPUs (Intel Xeon).", "Together these used 82 vCPU-minutes."]}}